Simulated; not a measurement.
{"formula": "LiInSnO4", "space_group": "Imma", "property": "orbital make-up of the electronic states", "method": {"name": "r²SCAN, with Löwdin's projections of the states", "program": "our DFT code", "known_error": "In our tests on 61 crystals, our DFT code and VASP agreed within 0.05 eV on a centre and 1 point on a share nine times in ten, but another choice of orbitals often changes a share by 10 to 60% of itself, and typically moves a centre by 0.1 eV, or by 0.3 for an early metal's d and 0.7 for a metal's p."}, "notes": ["Our DFT code projects the states on free atoms' orbitals, made orthogonal by Löwdin's method, and our own script averages over energy, so counts and shares are approximate.", "A shell's centre is the mean energy of the middle 80% of its filled states, over all its element's atoms, and its marks are the means around their 10% and 90% points. Its count includes its share of the bonds, so a formally empty shell has one too.", "What a shell has below the lowest energy that is counted, as in the 2s bands of N, O and F, is left out, so its count can be short.", "Energies are from the valence-band top, and states are counted down to −12 eV, or −17 for In 5s and Sn 5s. A shell may have gaps between its marks, so its centre is a mean and needn't be a level. Weight in a distant band can pull a mark far out, and the centre too.", "The shares of the highest filled and the lowest empty state are means over any states that are degenerate with them. Those within 0.3 eV can differ, since a flatter band nearby can outweigh that state.", "These states are calculated without spin–orbit coupling, which would split In 5p and Sn 5p.", "The remaining notes are on the crystal's structure and ground state.", "The gap in r²SCAN is typically 20 to 30% too narrow, by our tests."], "caution": "Some of these results are doubtful; see the notes after them.", "values": {"filled_shells": {"In 5s": {"electrons_per_atom": 0.6, "centre_eV": -4.24, "lower_mark_eV": -5.9, "upper_mark_eV": -3.4}, "In 5p": {"electrons_per_atom": 0.7, "centre_eV": -2.56, "lower_mark_eV": -4.0, "upper_mark_eV": -1.1}, "Sn 5s": {"electrons_per_atom": 0.7, "centre_eV": -5.71, "lower_mark_eV": -6.4, "upper_mark_eV": -5.0}, "Sn 5p": {"electrons_per_atom": 0.9, "centre_eV": -3.23, "lower_mark_eV": -4.1, "upper_mark_eV": -1.9}, "O 2p": {"electrons_per_atom": 5.0, "centre_eV": -1.83, "lower_mark_eV": -4.4, "upper_mark_eV": -0.4}}, "shares_within_0.3_eV_of_the_valence_band_top_percent": {"O 2p": 95, "the rest": 4}, "shares_within_0.3_eV_of_the_conduction_band_bottom_percent": {"O 2p": 17, "Sn 5s": 16, "In 5s": 15, "In 5p": 1, "the rest": 51}, "shares_of_the_highest_filled_state_percent": {"O 2p": 95, "the rest": 5}, "shares_of_the_lowest_empty_state_percent": {"Sn 5s": 16, "In 5s": 15, "O 2p": 13, "the rest": 55}}, "structure": {"cell": {"a": 6.255, "b": 6.363, "c": 8.957}, "sites": [["Li", "4e", 0, 0.25, 0.6116], ["In", "4a", 0, 0, 0], ["Sn", "4c", 0.25, 0.25, 0.25], ["O", "8h", 0, 0.0292, 0.2453], ["O", "8i", 0.2346, 0.25, 0.0195]], "relaxed_in": "r²SCAN", "starting_structure": "a calculated one from the Alexandria database"}, "ground_state": {"method": "r²SCAN", "program": "our DFT code", "energy_above_hull_meV_per_atom": 29, "magnetic_order": "none"}, "notes_on_the_results": {"notes": ["The rest of the states lies in shells that aren't named, such as most elements' outer s, or in no orbital, as between the atoms. At the conduction-band bottom it is so large that the named shells are a poor description. Most metals' empty p shells aren't projected on, so their neighbours' counts and shares take in part of that weight."]}, "run_times": {"this_property": ["Our DFT code, r²SCAN single point with density of states (14 atoms, 6×6×6 k-mesh, 13×13×13 k-mesh for the density of states): 43 s on 16 vCPUs (Intel Xeon)."]}}